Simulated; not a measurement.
{"formula": "TiSi2", "space_group": "Cmcm", "property": "phonon-limited electrical resistivity", "method": {"name": "Harmonic phonons and their coupling to the electrons by linear response in r²SCAN, without spin–orbit coupling, and then the Boltzmann equation, whose result our own script scales to the converged plasma energy", "program": "dft", "known_error": "In our tests it gave 0.35 to 1.6 times the measured resistivities of 37 compounds, and typically 0.85 times."}, "notes": ["The mesh of phonons stands for a supercell 11 Å wide. The electrons' smearing of 0.4 eV, with which the phonons were calculated, can hide a weak charge-density wave.", "The resistivity that is given without an axis is the inverse of the conductivity's mean over directions, the mean free path is a mean too, and the plasma energy a root mean square.", "In our tests on 20 superconductors, λ in r²SCAN was typically 1.5 times the value inferred from experiment."], "values": {"resistivity_300K_microohm_cm": 17, "resistivity_by_axis_300K_microohm_cm": {"a": 14, "b": 37, "c": 13}, "resistivity_rise_300K_percent_per_K": 0.44, "resistivity_77K_microohm_cm": 1.0, "resistivity_of_8nm_wire_along_best_of_three_axes_300K_microohm_cm": 32, "current_weighted_mean_free_path_300K_nm": 14, "drude_lifetime_300K_fs": 26, "electronic_thermal_conductivity_by_wiedemann_franz_300K_W_per_m_K": 43, "plasma_energy_eV": 3.3, "root_mean_square_fermi_speed_1e6_m_per_s": 0.49, "states_of_both_spins_at_fermi_level_per_eV_per_atom": 0.25, "electron_phonon_coupling_lambda": 0.2, "transport_electron_phonon_coupling": 0.19, "phonon_energy_below_which_half_of_the_transport_coupling_lies_meV": 37}, "measured": ["Measured on TiSi2 (Fddd): plasma energy 4.2 eV (Drude fit to optical constants).", "Measured on TiSi2 (Fddd): plasma energy 4.2 eV (optical).", "Measured: resistivity 60 μΩ cm (C49).", "Measured: resistivity 123 μΩ cm (C49).", "Measured: resistivity 75 μΩ cm (C49, approximate)."], "structure": {"cell": {"a": 3.526, "b": 13.509, "c": 3.567}, "sites": [["Ti", "4c", 0, 0.1032, 0.25], ["Si", "4c", 0, 0.4417, 0.25], ["Si", "4c", 0, 0.7504, 0.25]], "relaxed_in": "r²SCAN", "starting_structure": "a calculated one from the Materials Project"}, "ground_state": {"method": "r²SCAN", "program": "dft", "energy_above_hull_meV_per_atom": 0, "magnetic_order": "none"}, "notes_on_the_results": {"notes": ["In μΩ cm, the resistivity is 1207 times the transport coupling, λ_tr, over the square of the plasma energy in eV, times 0.85 for how fully 300 K excites the phonons, and times 0.94 for the rest: the current favours the states that scatter least, and the bands change within kT of the Fermi level. The rise with temperature and the value at 77 K are by Ziman's formula, which at 77 K lay 10 to 80% above the full Boltzmann equation in our tests.", "The wire is a square one along a, the best of three directions at right angles, whose walls scatter every electron diffusely.", "The mean free path isn't scaled to the converged plasma energy, and its convergence with the mesh for the Fermi surface wasn't checked. With an eighth of the points on the mesh for the Fermi surface, the resistivity comes out 4% lower, and changes by up to 5% along single directions, and the wire's differs by 3%. The full mesh's density of states is within 3% of the converged one. The phonons' own mesh wasn't refined. The phonons were calculated directly at only some of the wavevectors that would double the primitive cell, so an instability there could be missed. They are only interpolated at q = (0, 1, 0), q = (0, 1, 0.5), q = (0.5, 0.5, 0) and q = (0.5, 0.5, 0.5) in the reciprocal axes of the cell that is given."]}, "run_times": {"this_property": ["r²SCAN single point, 2 runs (6 atoms): 2 s (100 k-points) and 6 s (1,050 k-points) on 4 vCPUs (AMD EPYC).", "r²SCAN relaxation (6 atoms, 540 k-points, 3 steps): 19 s on 16 vCPUs (AMD EPYC).", "r²SCAN DFPT electron–phonon coupling with its ground state, Boltzmann resistivity and Eliashberg equations (6 atoms, 540 k-points, 20-point q-mesh, 10,240-point fine k- and q-mesh): 15 min on 60 vCPUs (AMD EPYC).", "Together these used 15 vCPU-hours."]}}